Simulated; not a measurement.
{"formula": "Ag6Zn5Al", "space_group": "Cmmm", "property": "Bader charges", "method": {"name": "r²SCAN, with Bader's analysis of the density", "program": "our DFT code", "known_error": "In our tests on over 100 crystals, our DFT code's and VASP's mean charges of an element differed by 0.01 e in the median, and by about 0.3 e at most, in perchlorates, where our DFT code's match a calculation with all the electrons."}, "notes": ["Sites are numbered by element in the order of the structure's list, and are given only where an element's atoms differ by 0.05 e or more.", "A Bader charge is not an oxidation state: in a salt it's usually smaller, and in an alloy it also counts how the atoms share the space.", "Our own script averages the atoms' charges, and gives any maximum of the density on a bond between two like atoms of a non-metal or metalloid to those atoms.", "Electrons between the atoms, as in an electride, count as an atom's unless the density has a maximum there."], "structure": {"cell": {"a": 4.415, "b": 13.247, "c": 6.389}, "sites": [["Ag", "4k", 0, 0, 0.2473], ["Ag", "8n", 0, 0.3328, 0.2505], ["Zn", "2b", 0.5, 0, 0], ["Zn", "4i", 0, 0.1673, 0], ["Zn", "4j", 0, 0.1658, 0.5], ["Al", "2c", 0.5, 0, 0.5]], "relaxed_in": "r²SCAN", "starting_structure": "a calculated one from the Alexandria database"}, "values": {"mean_charges_e": {"Ag": -0.45, "Zn": 0.3, "Al": 1.2}, "charges_of_unlike_sites_e": {"Ag1": -0.53, "Ag2": -0.42}, "mean_basin_volumes_Å3": {"Ag": 18.5, "Zn": 13.1, "Al": 10.4}}, "ground_state": {"method": "r²SCAN", "program": "our DFT code", "energy_above_hull_meV_per_atom": 20, "magnetic_order": "none"}, "run_times": {"this_property": ["Our DFT code, r²SCAN single point with Bader charges (12 atoms, 480 k-points): 44 s on 4 vCPUs (AMD EPYC)."]}}